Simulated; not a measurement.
{"formula": "KCrP2O7", "space_group": "P2_1/c", "property": "Bader charges", "method": {"name": "r²SCAN+U (U = 1 eV on Cr), with Bader's analysis of the density", "program": "our DFT code", "known_error": "In our tests on over 100 crystals, our DFT code's and VASP's mean charges of an element differed by 0.01 e in the median, and by about 0.3 e at most, in perchlorates, where our DFT code's match a calculation with all the electrons."}, "notes": ["Sites are numbered by element in the order of the structure's list, and are given only where an element's atoms differ by 0.05 e or more.", "A Bader charge is not an oxidation state: in a salt it's usually smaller, and in an alloy it also counts how the atoms share the space.", "Our own script averages the atoms' charges, and gives any maximum of the density on a bond between two like atoms of a non-metal or metalloid to those atoms.", "The remaining notes are on the crystal's structure and ground state.", "In our tests on oxides, the gap in r²SCAN with a U missed measured ones by 0.5 eV on average, and was about as often too wide as too narrow.", "r²SCAN+U can choose the wrong magnetic order, or give one to a crystal that really has none."], "structure": {"cell": {"a": 7.34, "b": 9.929, "c": 8.191, "beta": 106.89}, "sites": [["K", "4e", 0.1761, 0.1774, 0.0546], ["Cr", "4e", 0.2351, 0.6002, 0.2621], ["P", "4e", 0.1322, 0.5973, 0.8321], ["P", "4e", 0.4413, 0.637, 0.6934], ["O", "4e", 0.0027, 0.5047, 0.2792], ["O", "4e", 0.0812, 0.7364, 0.7525], ["O", "4e", 0.1394, 0.5934, 0.0158], ["O", "4e", 0.3181, 0.6054, 0.515], ["O", "4e", 0.3404, 0.5595, 0.8182], ["O", "4e", 0.3585, 0.0803, 0.7641], ["O", "4e", 0.4523, 0.7144, 0.2444]], "relaxed_in": "r²SCAN+U (U = 1 eV on Cr)", "starting_structure": "a calculated one from the Materials Project"}, "values": {"mean_charges_e": {"K": 0.9, "Cr": 2.02, "P": 3.88, "O": -1.53}, "charges_of_unlike_sites_e": {"O1": -1.51, "O2": -1.51, "O3": -1.51, "O4": -1.53, "O5": -1.6, "O6": -1.52, "O7": -1.5}, "mean_basin_volumes_Å3": {"K": 19.7, "Cr": 7.7, "P": 2.8, "O": 15.3}}, "ground_state": {"method": "r²SCAN+U", "program": "our DFT code", "energy_above_hull_meV_per_atom": 0, "magnetic_order": "antiferromagnetic"}, "run_times": {"this_property": ["Our DFT code, r²SCAN+U single point with Bader charges (88 atoms, 36 k-points, spin-polarised): 3.2 min on 16 vCPUs (AMD EPYC)."]}}